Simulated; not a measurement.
{"formula": "PtTiO4", "space_group": "I4_1md", "property": "infrared spectrum", "method": {"name": "r²SCAN, from the harmonic vibrations at Γ and the Born charges", "program": "dft", "known_error": "In our tests of r²SCAN on 200 measured infrared and Raman lines of 41 crystals, half of the frequencies were within 1.6% and nine in ten within 7%, soft ones worst, but no intensity was compared with a measurement."}, "notes": ["By symmetry, the optical modes are 6B1 + 2B2, seen in Raman spectra alone; 5A1 + 9E, seen in both Raman and infrared spectra; and 2A2, seen in neither.", "Only a few kinds of bond are examined in naming a mode's motion, so it may also stretch others.", "The lines are at their harmonic, transverse frequencies. Stability away from Γ wasn't calculated. Intensities are areas, averaged over directions and for a mole of the formula as it's written. A relative one has the largest as 100, and is null where symmetry forbids the line. Brackets give the direction of the field that is absorbed. Only the main shares of the kinetic energy are given.", "The values leave out spin–orbit coupling."], "caution": "The crystal's structure or ground state is in some doubt; see the notes after the results.", "values": {"infrared_active_lines": 14, "strongest_line_cm-1": 482, "its_intensity_km_per_mol": 1905, "total_intensity_km_per_mol": 8202, "highest_polar_longitudinal_frequency_cm-1": 779, "lines": [{"frequency_cm-1": 107, "symmetry": "B2", "relative_intensity": null, "raman_active": true, "kinetic_energy": "O 100%"}, {"frequency_cm-1": 113, "symmetry": "E (⊥ c)", "relative_intensity": 33, "raman_active": true, "kinetic_energy": "Ti 50%, Pt 36%"}, {"frequency_cm-1": 169, "symmetry": "B1", "relative_intensity": null, "raman_active": true, "kinetic_energy": "Pt 77%, Ti 18%"}, {"frequency_cm-1": 201, "symmetry": "E (⊥ c)", "relative_intensity": 34, "raman_active": true, "kinetic_energy": "Ti 43%, Pt 41%, O 16%"}, {"frequency_cm-1": 247, "symmetry": "E (⊥ c)", "relative_intensity": 21, "raman_active": true, "kinetic_energy": "O 71%, Pt 28%"}, {"frequency_cm-1": 273, "symmetry": "B2", "relative_intensity": null, "raman_active": true, "kinetic_energy": "O 100%"}, {"frequency_cm-1": 277, "symmetry": "A1 (∥ c)", "relative_intensity": 49, "raman_active": true, "kinetic_energy": "Ti 74%"}, {"frequency_cm-1": 280, "symmetry": "B1", "relative_intensity": null, "raman_active": true, "kinetic_energy": "Ti 76%"}, {"frequency_cm-1": 292, "symmetry": "A2", "relative_intensity": null, "raman_active": false, "kinetic_energy": "O 100%"}, {"frequency_cm-1": 310, "symmetry": "E (⊥ c)", "relative_intensity": 6, "raman_active": true, "kinetic_energy": "O 74%"}, {"frequency_cm-1": 336, "symmetry": "E (⊥ c)", "relative_intensity": 17, "raman_active": true, "kinetic_energy": "Ti 74%, O 20%"}, {"frequency_cm-1": 367, "symmetry": "A2", "relative_intensity": null, "raman_active": false, "kinetic_energy": "O 100%"}, {"frequency_cm-1": 482, "symmetry": "A1 (∥ c)", "relative_intensity": 100, "raman_active": true, "kinetic_energy": "O 87%", "motion": "stretches Ti–O"}, {"frequency_cm-1": 504, "symmetry": "E (⊥ c)", "relative_intensity": 20, "raman_active": true, "kinetic_energy": "O 97%", "motion": "stretches Ti–O"}, {"frequency_cm-1": 524, "symmetry": "E (⊥ c)", "relative_intensity": 15, "raman_active": true, "kinetic_energy": "O 97%", "motion": "stretches Ti–O"}, {"frequency_cm-1": 539, "symmetry": "B1", "relative_intensity": null, "raman_active": true, "kinetic_energy": "O 92%", "motion": "stretches Pt–O"}, {"frequency_cm-1": 570, "symmetry": "A1 (∥ c)", "relative_intensity": 14, "raman_active": true, "kinetic_energy": "O 84%", "motion": "stretches Pt–O"}, {"frequency_cm-1": 594, "symmetry": "E (⊥ c)", "relative_intensity": 75, "raman_active": true, "kinetic_energy": "O 96%", "motion": "stretches Pt–O"}, {"frequency_cm-1": 601, "symmetry": "B1", "relative_intensity": null, "raman_active": true, "kinetic_energy": "O 99%", "motion": "stretches Pt–O"}, {"frequency_cm-1": 625, "symmetry": "E (⊥ c)", "relative_intensity": 39, "raman_active": true, "kinetic_energy": "O 93%", "motion": "stretches Pt–O"}, {"frequency_cm-1": 653, "symmetry": "A1 (∥ c)", "relative_intensity": 0, "raman_active": true, "kinetic_energy": "O 100%", "motion": "stretches Pt–O"}, {"frequency_cm-1": 714, "symmetry": "B1", "relative_intensity": null, "raman_active": true, "kinetic_energy": "O 93%", "motion": "stretches Ti–O and Pt–O"}, {"frequency_cm-1": 754, "symmetry": "A1 (∥ c)", "relative_intensity": 8, "raman_active": true, "kinetic_energy": "O 96%", "motion": "stretches Pt–O and Ti–O"}, {"frequency_cm-1": 772, "symmetry": "B1", "relative_intensity": null, "raman_active": true, "kinetic_energy": "O 100%", "motion": "stretches Ti–O"}]}, "structure": {"cell": {"a": 6.497, "c": 6.086}, "sites": [["Pt", "4a", 0, 0, 0], ["Ti", "4a", 0, 0, 0.4932], ["O", "8b", 0, 0.3052, 0.5048], ["O", "8b", 0, 0.3063, 0.9893]], "relaxed_in": "r²SCAN", "starting_structure": "a calculated one from the Alexandria database"}, "ground_state": {"method": "r²SCAN", "program": "dft", "energy_above_hull_meV_per_atom": 18, "magnetic_order": "none"}, "notes_on_the_results": {"notes": ["The Born charges, as means over directions and each element's atoms, are 2.73 for Pt, 6.76 for Ti and −2.37 for O. A line's dipole needn't follow from the mean Born charges, since their principal values run from 1.58 to 3.51 for Pt, from 5.34 to 7.99 for Ti and from −4.04 to −0.78 for O.", "The remaining notes are on the crystal's structure and ground state.", "In our tests on compounds of Rh, Ir, Pd, Pt or Au with oxygen or a halogen, so narrow a gap in r²SCAN was typically 45 to 65% narrower than HSE06's, which may itself be too wide."]}, "run_times": {"this_property": ["r²SCAN DFPT Γ-point phonons, permittivity and Born charges with their ground state (12 atoms, 192 k-points, further k-points of its own for the field's response): 30 s on 16 vCPUs (AMD EPYC)."]}}